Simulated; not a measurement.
{"material": "amorphous SiO₂/largely crystalline HfO₂ with an oxide layer of 75% Ca and 25% V", "family": "dipole layers between amorphous silica and largely crystalline hafnia", "design": {"dopant": "Ca", "codopant": "V", "share": 25}, "added_cations_1e14_per_cm2": {"Ca": 5.44, "V": 1.81}, "method": "Learned potentials made this structure. NEP89 quenched the two films, and PET-MAD relaxed them, and then, with every mass set to 25 u, melted the middle of the stack at 5000 K, held it at 3200 K for 4.5 ps, cooled it to 1400 K in 9 ps and then to 100 K, and relaxed it. r²SCAN at 500 eV (PAW, Γ point, dipole correction) then relaxed it for up to 12 steps, towards 0.12 eV/Å. Atoms tagged 0 stayed where the potentials put them, and those tagged 2 moved as one body. The undoped stacks' and crystalline oxides' values were calculated beforehand in the DFT code, with the same PAW files. A threshold shift is the vacuum step of a blank, which is the same stack with a layer of HfO₂, less this stack's.", "check_against_measurements": "This method missed its check: for six elements, differences between mean shifts were 0.32 V off, where 0.25 was allowed and predicting no change gives 0.44. That supports a large change's direction, and not its size. The other quantities are unchecked. No measured shift was compared for Ca. No measured shift was compared for V.", "limits": "There is no silicon channel, gate metal or fixed charge, and the layer was put at the interface by hand. The potentials have no explicit long-range electrostatics. PET-MAD's energies favour large dipoles more than r²SCAN's do, so it probably exaggerates differences between layers. The slab's free faces can set its gap. The melt's height is fixed by an assumed volume for each oxide, which the added thickness mostly repeats.", "note": "This is one small glass. Its step scatters from glass to glass by 0.6 to 1.2 V, depending on the layer, so only the mean of many is a prediction. A state's shares are as the DFT code divides it among the atoms, and another division would give other shares.", "zero_of_the_shifts": "The blank only adds HfO₂ to HfO₂, which should shift nothing, yet its vacuum step lies 0.26 ± 0.05 V from that of the stack with no layer, for an unknown cause. So the zero of these shifts is unsure by about that much, and those from the blank were mostly more negative than the measured ones.", "threshold_shift_of_all_cells_V": {"mean": -0.585, "standard_error": 0.078, "cells": 127, "mean_from_the_stack_with_no_layer": -0.326}, "r2SCAN": {"vacuum_step_hafnia_less_silica_eV": -1.291, "slab_gap_eV": 2.835, "highest_filled_state_shares": {"O": 0.94, "Si": 0.04, "Hf": 0.0, "Ca": 0.02, "V": 0.0}, "lowest_empty_state_shares": {"O": 0.28, "Si": 0.01, "Hf": 0.01, "Ca": 0.01, "V": 0.68}, "threshold_shift_V": -0.097, "largest_force_left_eV_per_angstrom": 0.075, "dopants": {"Ca": {"effective_coordination_number": 4.89, "oxygen_bond_angstrom": 2.348, "share_of_its_oxygens_on_Si": 0.52, "share_of_its_oxygens_on_Hf": 0.35}, "V": {"effective_coordination_number": 3.77, "oxygen_bond_angstrom": 1.706, "share_of_its_oxygens_on_Si": 0.25, "share_of_its_oxygens_on_Hf": 0.38}}, "Si_O_Si_bridges": 44, "oxygens_on_one_Si": 8, "O_O_bonds": 0}, "structure_from_the_learned_potentials": {"cell_angstrom": [10.5, 10.5, 29.0], "elements": "O O O Si O O Si Si O O O O O O Si O O Si Si O O O Si O O Si Si Si Si O O O Si Si O O O O O O O O O Si O Si O O O O O O Si Si Si O Si O Si O Si O O Si O Si Si O O O O O O O Hf O O O Hf O O O Hf O O O O Hf Hf Hf O Hf Hf Hf O Hf Hf O Hf O Hf Hf O O O Hf Hf O O O O O Hf O O O Hf O O O Hf Hf O Hf O Hf Hf O O O O O O O O O Hf O O O O O O O O O Ca Ca O O O Ca O V O O V O Ca O O Ca Ca", "tags": "0010101110110011100001100000111101010111100011001100110001111111000011002121222112111212221121211121112122122111121222122221211111122211222212121111111111111111111", "positions_angstrom": [[1.993, 1.491, 8.899], [4.124, 2.274, 7.502], [8.732, 6.258, 13.761], [9.264, 4.665, 5.978], [9.095, 9.741, 10.594], [5.684, 2.677, 5.471], [4.438, 9.658, 9.498], [2.643, 3.627, 11.227], [7.686, 1.191, 9.867], [8.797, 4.752, 7.532], [0.679, 5.232, 13.575], [0.583, 5.544, 9.431], [2.145, 7.383, 7.962], [10.11, 0.345, 8.654], [6.644, 5.58, 10.808], [10.361, 1.103, 16.065], [3.452, 3.494, 9.796], [0.971, 0.713, 7.892], [4.201, 2.12, 5.896], [4.209, 0.537, 5.534], [8.827, 8.846, 5.987], [3.127, 2.314, 12.107], [8.651, 0.041, 9.242], [0.707, 1.694, 6.609], [6.186, 9.282, 5.967], [2.077, 8.446, 6.729], [9.853, 7.606, 6.297], [4.667, 9.713, 6.355], [4.158, 1.084, 11.78], [6.533, 4.75, 12.241], [8.724, 3.833, 13.929], [6.872, 4.679, 9.481], [0.854, 7.152, 8.927], [7.274, 3.563, 13.13], [7.365, 2.613, 7.601], [2.996, 4.963, 12.015], [4.688, 10.034, 7.943], [3.617, 8.261, 9.689], [9.982, 0.122, 13.22], [0.906, 7.924, 10.298], [4.401, 0.386, 13.2], [10.065, 7.369, 7.924], [2.804, 2.816, 5.323], [7.881, 3.848, 8.519], [3.736, 0.291, 10.425], [7.084, 1.366, 11.339], [1.689, 9.894, 7.334], [1.978, 3.761, 7.6], [9.178, 3.49, 9.534], [5.228, 6.315, 10.637], [3.549, 8.567, 6.054], [7.71, 10.076, 7.991], [7.815, 7.246, 12.808], [10.354, 4.359, 10.263], [2.926, 2.761, 8.469], [8.186, 3.61, 5.305], [1.425, 3.113, 6.215], [5.669, 9.056, 10.487], [8.921, 9.927, 12.19], [8.834, 8.473, 12.83], [4.61, 7.802, 10.902], [7.871, 2.582, 12.018], [5.554, 1.798, 11.309], [9.633, 5.007, 13.23], [9.304, 6.249, 5.561], [7.235, 2.443, 5.979], [7.643, 9.903, 6.38], [7.726, 0.898, 5.688], [7.676, 6.755, 11.252], [1.053, 3.437, 10.872], [0.268, 4.088, 5.644], [0.856, 7.983, 5.746], [8.295, 4.838, 23.643], [9.286, 6.714, 17.928], [1.751, 3.086, 23.267], [1.255, 3.054, 18.063], [8.293, 1.339, 23.639], [0.28, 10.087, 21.882], [9.666, 8.336, 22.168], [4.122, 1.381, 19.987], [6.485, 7.502, 13.651], [0.278, 3.088, 21.88], [5.333, 8.185, 18.082], [2.296, 3.254, 15.003], [9.37, 4.842, 19.891], [3.002, 10.094, 21.684], [4.131, 8.293, 20.009], [1.752, 10.087, 23.269], [1.752, 6.585, 23.263], [7.002, 6.586, 23.271], [4.038, 3.18, 18.031], [2.676, 3.05, 19.575], [4.418, 8.338, 22.165], [2.819, 10.079, 19.544], [3.046, 8.338, 23.635], [8.097, 10.08, 19.634], [8.01, 6.556, 19.493], [6.651, 6.365, 17.882], [6.998, 3.086, 23.268], [9.324, 10.06, 18.122], [8.004, 3.077, 19.476], [0.236, 4.86, 18.248], [0.603, 1.337, 23.695], [1.602, 8.392, 19.878], [3.046, 4.836, 23.633], [9.666, 1.337, 22.168], [0.173, 1.301, 18.231], [5.855, 8.34, 23.695], [5.528, 3.085, 21.877], [1.303, 6.68, 18.09], [9.379, 1.39, 19.996], [1.632, 4.849, 19.768], [5.218, 1.477, 18.085], [3.004, 6.588, 21.679], [4.114, 6.513, 18.048], [5.53, 6.588, 21.881], [4.413, 1.336, 22.168], [0.605, 4.839, 23.693], [0.514, 4.959, 16.231], [8.254, 10.087, 21.684], [7.001, 10.087, 23.267], [9.664, 4.837, 22.168], [8.296, 8.337, 23.641], [5.374, 4.835, 18.478], [0.605, 8.334, 23.694], [2.734, 6.633, 19.58], [0.203, 8.387, 18.387], [6.896, 1.147, 19.232], [8.011, 0.284, 15.105], [1.604, 1.28, 19.766], [6.853, 4.815, 19.877], [8.252, 6.587, 21.685], [0.28, 6.586, 21.874], [5.854, 4.836, 23.692], [6.903, 8.451, 19.366], [9.4, 8.284, 20.036], [4.417, 4.836, 22.163], [5.852, 1.336, 23.694], [2.999, 3.082, 21.68], [3.044, 1.338, 23.643], [4.136, 4.841, 20.066], [8.25, 3.09, 21.683], [9.23, 3.026, 17.903], [5.532, 10.088, 21.875], [5.532, 1.217, 16.174], [7.412, 0.1, 12.325], [5.975, 9.791, 14.47], [4.626, 5.947, 13.374], [1.385, 10.046, 17.976], [3.845, 7.743, 12.3], [3.008, 5.856, 15.01], [1.709, 6.918, 12.004], [6.144, 8.586, 16.372], [9.652, 10.428, 15.052], [4.332, 10.056, 18.115], [6.572, 3.237, 17.89], [1.715, 4.795, 15.025], [9.608, 4.966, 11.618], [7.7, 2.402, 16.006], [6.236, 3.197, 14.271], [9.848, 8.876, 15.705], [4.201, 2.168, 14.628], [8.005, 7.358, 16.035]]}, "structure_after_r2SCAN": {"cell_angstrom": [10.5, 10.5, 29.0], "elements": "O O O Si O O Si Si O O O O O O Si O O Si Si O O O Si O O Si Si Si Si O O O Si Si O O O O O O O O O Si O Si O O O O O O Si Si Si O Si O Si O Si O O Si O Si Si O O O O O O O Hf O O O Hf O O O Hf O O O O Hf Hf Hf O Hf Hf Hf O Hf Hf O Hf O Hf Hf O O O Hf Hf O O O O O Hf O O O Hf O O O Hf Hf O Hf O Hf Hf O O O O O O O O O Hf O O O O O O O O O Ca Ca O O O Ca O V O O V O Ca O O Ca Ca", "tags": "0010101110110011100001100000111101010111100011001100110001111111000011002121222112111212221121211121112122122111121222122221211111122211222212121111111111111111111", "positions_angstrom": [[1.993, 1.491, 8.899], [4.124, 2.274, 7.502], [8.668, 6.249, 13.657], [9.264, 4.665, 5.978], [9.051, 9.677, 10.549], [5.684, 2.677, 5.471], [4.419, 9.661, 9.487], [2.631, 3.642, 11.206], [7.716, 1.202, 9.85], [8.797, 4.752, 7.532], [0.638, 5.287, 13.415], [0.592, 5.544, 9.418], [2.145, 7.383, 7.962], [10.11, 0.345, 8.654], [6.618, 5.599, 10.748], [10.361, 1.046, 15.846], [3.449, 3.513, 9.784], [0.971, 0.713, 7.892], [4.201, 2.12, 5.896], [4.209, 0.537, 5.534], [8.827, 8.846, 5.987], [3.123, 2.328, 12.069], [8.653, 0.034, 9.224], [0.707, 1.694, 6.609], [6.186, 9.282, 5.967], [2.077, 8.446, 6.729], [9.853, 7.606, 6.297], [4.667, 9.713, 6.355], [4.136, 1.094, 11.719], [6.51, 4.784, 12.185], [8.706, 3.843, 13.866], [6.851, 4.669, 9.451], [0.854, 7.152, 8.927], [7.245, 3.602, 13.074], [7.365, 2.613, 7.601], [2.989, 4.976, 11.995], [4.688, 10.034, 7.943], [3.591, 8.274, 9.686], [10.019, 0.07, 13.125], [0.878, 7.937, 10.288], [4.356, 0.373, 13.122], [10.065, 7.369, 7.924], [2.804, 2.816, 5.323], [7.881, 3.848, 8.519], [3.709, 0.308, 10.372], [7.074, 1.382, 11.298], [1.689, 9.894, 7.334], [1.978, 3.761, 7.6], [9.186, 3.467, 9.502], [5.205, 6.328, 10.572], [3.549, 8.567, 6.054], [7.71, 10.076, 7.991], [7.77, 7.245, 12.7], [10.346, 4.357, 10.228], [2.926, 2.761, 8.469], [8.186, 3.61, 5.305], [1.425, 3.113, 6.215], [5.65, 9.066, 10.478], [8.903, 9.914, 12.134], [8.768, 8.482, 12.817], [4.602, 7.808, 10.881], [7.836, 2.612, 11.97], [5.541, 1.791, 11.253], [9.59, 5.014, 13.134], [9.304, 6.249, 5.561], [7.235, 2.443, 5.979], [7.643, 9.903, 6.38], [7.726, 0.898, 5.688], [7.661, 6.781, 11.14], [1.036, 3.452, 10.871], [0.268, 4.088, 5.644], [0.856, 7.983, 5.746], [8.216, 4.751, 23.349], [9.219, 6.624, 17.652], [1.672, 2.998, 22.973], [1.201, 2.981, 17.796], [8.214, 1.252, 23.345], [0.201, 9.999, 21.588], [9.587, 8.248, 21.874], [4.066, 1.308, 19.695], [6.426, 7.473, 13.514], [0.199, 3.0, 21.586], [5.26, 8.09, 17.833], [2.211, 3.213, 14.755], [9.292, 4.753, 19.608], [2.924, 10.006, 21.39], [4.062, 8.206, 19.724], [1.673, 9.999, 22.975], [1.673, 6.498, 22.969], [6.924, 6.499, 22.977], [3.986, 3.075, 17.699], [2.634, 2.983, 19.277], [4.339, 8.251, 21.871], [2.75, 9.996, 19.253], [2.967, 8.251, 23.341], [8.047, 9.98, 19.349], [7.943, 6.476, 19.214], [6.59, 6.279, 17.605], [6.92, 2.998, 22.974], [9.257, 10.006, 17.827], [7.935, 2.991, 19.209], [0.165, 4.781, 17.995], [0.524, 1.25, 23.401], [1.54, 8.314, 19.54], [2.967, 4.748, 23.339], [9.587, 1.249, 21.874], [0.13, 1.234, 18.01], [5.776, 8.253, 23.402], [5.449, 2.998, 21.583], [1.24, 6.587, 17.785], [9.314, 1.299, 19.727], [1.564, 4.775, 19.494], [5.178, 1.38, 17.832], [2.925, 6.501, 21.385], [4.05, 6.418, 17.77], [5.451, 6.501, 21.587], [4.334, 1.248, 21.874], [0.526, 4.752, 23.399], [0.394, 4.857, 15.978], [8.175, 9.999, 21.39], [6.922, 9.999, 22.973], [9.585, 4.75, 21.874], [8.217, 8.249, 23.347], [5.321, 4.743, 18.192], [0.526, 8.246, 23.4], [2.656, 6.553, 19.281], [0.146, 8.313, 18.026], [6.844, 1.05, 18.966], [8.063, 0.033, 15.015], [1.552, 1.21, 19.514], [6.777, 4.735, 19.603], [8.173, 6.499, 21.391], [0.201, 6.498, 21.58], [5.775, 4.749, 23.398], [6.84, 8.363, 19.096], [9.346, 8.207, 19.724], [4.338, 4.749, 21.869], [5.773, 1.248, 23.4], [2.92, 2.995, 21.386], [2.966, 1.251, 23.349], [4.067, 4.725, 19.762], [8.171, 3.003, 21.389], [9.171, 2.919, 17.646], [5.453, 10.0, 21.581], [5.56, 1.098, 15.936], [7.417, 0.128, 12.29], [5.926, 9.758, 14.324], [4.609, 5.933, 13.344], [1.339, 10.002, 17.693], [3.846, 7.739, 12.28], [2.953, 5.82, 14.92], [1.722, 6.958, 11.982], [6.102, 8.526, 16.162], [9.717, 10.275, 14.941], [4.272, 9.968, 17.843], [6.525, 3.14, 17.631], [1.664, 4.758, 14.841], [9.518, 4.954, 11.53], [7.721, 2.241, 15.821], [6.206, 3.219, 14.205], [10.042, 8.738, 15.643], [4.154, 2.154, 14.532], [7.968, 7.339, 15.824]]}, "run_times": ["melt and quench of 2 cells with the learned potential PET-MAD, 64 runs (163 atoms): 2,409 to 5,309 s each on 4 vCPUs (AMD EPYC, Intel Xeon).", "r²SCAN relaxation, 127 runs (163 atoms): 123 to 1,104 s each on 16 vCPUs (AMD EPYC, Intel Xeon).", "HSE06 single point, 4 runs (163 atoms): 705 to 958 s each on 16 vCPUs (AMD EPYC, Intel Xeon)."]}